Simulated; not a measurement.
{"formula": "Pd8PtSb2", "space_group": "Immm", "property": "electric field gradients and quadrupole couplings", "method": {"name": "r²SCAN", "program": "our DFT code", "known_error": "These runs use's own PAW data, which differ from the ground state's."}, "notes": ["The gradients are for atoms at rest. Vzz is the tensor's principal value of largest size. A coupling is the size of eQVzz/h, for the isotope's tabulated quadrupole moment Q (Stone, IAEA, INDC(NDS)-0833, 2021). A site's number counts its element's sites in the structure's order.", "Spin–orbit coupling is left out, which can move the gradients at and beside Pt and Sb. In our tests it moved some heavy elements' by next to nothing, and Bi's in Bi₂Se₃ by over half.", "We haven't compared a gradient at Pt with measurement, so the known error doesn't cover it."], "caution": "Some of these results are doubtful; see the notes after them.", "structure": {"cell": {"a": 4.129, "b": 7.39, "c": 11.862}, "sites": [["Pd", "4g", 0, 0.2879, 0], ["Pd", "4i", 0, 0, 0.1528], ["Pd", "8l", 0, 0.232, 0.3408], ["Pt", "2b", 0, 0.5, 0.5], ["Sb", "4j", 0.5, 0, 0.317]], "relaxed_in": "r²SCAN", "starting_structure": "a calculated one from the Alexandria database"}, "values": {"sites": {"Pd1": {"Vzz_1e21_V_per_m2": -4.42, "asymmetry": 0.34, "isotope": "105Pd", "quadrupole_coupling_size_MHz": 70.6, "highest_NQR_line_MHz": 20.7}, "Pd2": {"Vzz_1e21_V_per_m2": -1.88, "asymmetry": 0.13, "isotope": "105Pd", "quadrupole_coupling_size_MHz": 30.1, "highest_NQR_line_MHz": 8.99}, "Pd3": {"Vzz_1e21_V_per_m2": -5.17, "asymmetry": 0.93, "isotope": "105Pd", "quadrupole_coupling_size_MHz": 82.4, "highest_NQR_line_MHz": 22.1}, "Pt": {"Vzz_1e21_V_per_m2": -2.17, "asymmetry": 0.69, "Vzz_axis": "along c"}, "Sb": {"Vzz_1e21_V_per_m2": -1.17, "asymmetry": 0.9, "isotope": "121Sb", "quadrupole_coupling_size_MHz": 15.3, "highest_NQR_line_MHz": 4.12}}}, "ground_state": {"method": "r²SCAN", "program": "our DFT code", "energy_above_hull_meV_per_atom": 21, "magnetic_order": "none"}, "notes_on_the_results": {"notes": ["At Pt, a coarser mesh of k-points changes the gradient by 23%.", "By Löwdin's projections in our DFT code, Pt's d orbitals hold 9.10 electrons, and dxy + dx²−y² − (dxz + dyz)/2 − dz² is −0.02, with z along the axis of Vzz. These counts move charge from anions to cations, so they compare only between sites with like neighbours, and to about 0.03 electron. A positive imbalance makes Vzz more positive, but uneven p orbitals, which aren't counted, often outweigh it.", "The gradient at Pd1, Pd2, Pd3 and Pt is what is left of large parts that cancel. In our repeats of gradients over 0.3 × 10²¹ V/m² that passed our other checks, our DFT code's and VASP's sizes differed by over a quarter at 3 of 36 sites of Pd.", "At Pd1, Pd2, Pd3 and Sb, a coarser mesh of k-points may change the gradient by up to a quarter, or by 0.04 × 10²¹ V/m² where it is small.", "Where the asymmetry is near 1, Vzz's sign and axis say little."]}, "run_times": {"this_property": ["Our DFT code, r²SCAN single point with electric field gradients (11 atoms, 1,080 k-points): 2.8 min on 4 vCPUs (Intel Xeon).", "Our DFT code, r²SCAN single point with electric field gradients on a coarser k-mesh as a check (11 atoms, 540 k-points): 28 s on 4 vCPUs (Intel Xeon).", "Our DFT code, r²SCAN single point (11 atoms, 540 k-points): 51 s on 4 vCPUs (AMD EPYC).", "Together these used 16 vCPU-minutes."]}}